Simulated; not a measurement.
{"title": "Electromigration: the electrons' wind on dissolved V as it jumps into a vacancy of Ta", "method": "Plane-wave PAW DFT, at 570 eV with a Fermi–Dirac smearing of 0.1 eV and no spin–orbit coupling, in a cell of 64 sites at the cold lattice. r²SCAN relaxed this named jump's ends, from shaken starts, and its path, by a nudged elastic band of five images, and searched its start and top for lower electronic states. Other routes through the crystal weren't searched here. On a spline through that band, and with no further relaxation, 17 images (half of them by symmetry) gave self-consistent Hamiltonians on 5×5×5 k-points, which the program projected on s, p and d orbitals on 2×2×2. The highest energy is that of a parabola through the top three. The wind is from our own script, and not from that program. It sets each Hamiltonian into the infinite crystal, solves for the scattered waves at the Fermi level (broadened by 0.06 eV) to all orders, fills them as a current would with one relaxation time for all, in both spins, and sums their work on the atom and its yielding neighbours. Between images it interpolates the Hamiltonians by a cubic, and takes more points of that wherever the force peaks. PBEsol and RPBE take the same path, scaled to each one's own volume of the crystal, and start from the same spin state. This is a jump in the bulk, whereas atoms in a thin line mostly move along its boundaries and faces.", "our tests": "From cells of 64 sites to ones of 108 or 125, r²SCAN's K changed by 1 to 11% for the own atoms of Al, Cu and Mo, by 9 µΩ·cm (over half of a value near zero) for Rh's, and by 40% for Ni in NiAl. From about 100 sites to twice as many, it changed by 7% for that jump and by 4% for one of Al in CuAl2. Twice as many images changed it by 2% or less for Mn in Cu and Nb in Al3Nb, by 3 and 12 µΩ·cm (17% and nearly all, of values near zero) for Ir in IrAl and Rh in RhSi, and by 6 to 48% for Co in Cu, Rh, Ir, W and Co2Si, whose electronic state seems to switch on the way. A band of 11 images changed it by at most 5% in five crooked jumps, and twice the broadening raised Mo's by 11%. On unrelaxed jumps in PBEsol, a rough second route through the program's own linear response gave the force at the top within about 15% in Cu and Al and 35% in Mo. The single relaxation time is untested, and matters most where electrons and holes nearly cancel.", "lab check": "This method missed its lab check. Against 14 firmly measured effective charges times resistivities, nearly all in noble or simple metals, the main method had the wrong sign in 1 (sodium, whose cold cell distorted), and erred by a factor of 1.7 on average, with a wrong sign counted as tenfold. Against 14 less certain ones it had the wrong sign in 4, and the factor was 3.3. In transition metals its sign was wrong in 3 of 4. Most measurements include the direct force, and laboratories differ severalfold. We found none for Ru, Mo, Rh, Ir, W or a compound.", "host": {"formula": "Ta", "structure": "bcc", "space group": "Im-3m (229)", "a, b and c in r²SCAN, Å": [3.305, 3.305, 3.305]}, "jump": {"sites": "from the Ta site to another", "length, Å": 2.86, "in units of a, b and c": [0.5, 0.5, 0.5]}, "result": {"about": "K is the current's work over the whole jump, divided by the jump's length, the charge e and the current density. It's negative where the atom is pushed along the electrons' flow, towards the anode, and K over the metal's resistivity is the wind's part of this jump's effective charge Z*. The field's direct force isn't in it. An element's measured Z* combines all the jumps that carry it through the crystal, and a solute's also has the flow of vacancies around it.", "the wind's coefficient K, in µΩ·cm, for a current along the jump": {"r²SCAN": 105, "PBEsol": 111, "RPBE": 115}, "K with the Fermi level 0.05 eV lower and higher, in r²SCAN": [97, 113], "direction": "As calculated, with the current along the jump, the wind pushes it against the electrons' flow in each method, and their range is 9% of their mean. K's real sign may be the opposite, since this method often had the wrong sign against the few, uncertain measurements in transition metals. This record's doubts may reach the sign too.", "the size of its mean force at 10 MA/cm², in r²SCAN, eV/µm": 0.1, "the highest energy over the start, with no current, eV": {"r²SCAN": 0.76, "PBEsol": 0.68, "RPBE": 0.6}, "rates": {"about": "The common logarithm of (kT/h) exp(−E/kT), per second, for this jump once the vacancy is there, with the highest energy as E. The prefactor is assumed, so it may be a power of ten or two off. In our tests, larger cells changed such barriers by up to 7%, or by up to about 2.5 powers of ten at 105 °C.", "105 °C": {"r²SCAN": 2.8, "PBEsol": 3.8, "RPBE": 4.9}, "400 °C": {"r²SCAN": 7.5, "PBEsol": 8.1, "RPBE": 8.7}}}, "along the path, in r²SCAN": {"the atom's progress along the jump at each image, Å": [0.02, 0.2, 0.37, 0.55, 0.73, 0.9, 1.08, 1.26, 1.43, 1.61, 1.79, 1.96, 2.14, 2.32, 2.5, 2.67, 2.84], "energy at each image, eV": [0.0, 0.04, 0.15, 0.31, 0.46, 0.59, 0.68, 0.74, 0.76, 0.74, 0.68, 0.59, 0.46, 0.31, 0.15, 0.04, 0.0], "K in each stretch between images, µΩ·cm": [93, 88, 74, 79, 101, 128, 143, 145, 146, 143, 128, 101, 79, 74, 88, 94], "its nearest atoms in r²SCAN, Å": {"at the start": ["2 Ta at 2.79", "1 Ta at 2.80", "3 Ta at 2.84", "1 Ta at 2.87", "3 Ta at 3.19", "2 Ta at 3.32", "1 Ta at 3.33"], "at the top": ["6 Ta at 2.74"]}, "its moment at each image, μB": [1.6, 1.6, 1.5, 1.4, 1.3, 1.2, 1.4, 1.5, 1.5, 1.5, 1.4, 1.2, 1.3, 1.4, 1.5, 1.6, 1.6], "the whole defect's resistivity, µΩ·cm per at.%": {"by our script, with Ziman's formula, along the jump": {"at the start": 8.32, "at the middle image": 11.2}, "at the start, as a mean over directions": {"by that formula": 8.24, "by the program's own solver, in r²SCAN": 7.94}}}, "doubts": ["Some of these results are doubtful; see the notes after them."], "series": ["The electrons' wind on dissolved V in conductors for wiring", "The electrons' wind on atoms that jump 2.86 Å into a vacancy of Ta"], "structures, in r²SCAN": {"crystal": {"primitive vectors, Å": [[-1.6527, 1.6527, 1.6527], [1.6527, -1.6527, 1.6527], [1.6527, 1.6527, -1.6527]], "atoms, Å": ["Ta 0 0 0"], "supercell, in primitive vectors": [[4, 0, 0], [0, 4, 0], [0, 0, 4]]}, "the jump's two sites, Å": [[0.0, 0.0, 0.0], [1.6527, 1.6527, 1.6527]], "the atom and its nearest at the start, from its first site": ["V 0.011 0.013 0.015", "Ta -1.605 -1.605 1.618", "Ta -1.604 1.617 -1.605", "Ta 1.618 -1.605 -1.604", "Ta -1.71 1.612 1.612", "Ta 1.614 -1.706 1.613", "Ta 1.613 1.611 -1.709", "Ta -1.642 -1.643 -1.643", "Ta 0.11 3.196 0.108", "Ta 0.106 0.108 3.2", "Ta 3.199 0.11 0.108", "Ta -3.309 -0.018 -0.018", "Ta -0.016 -3.31 -0.017", "Ta -0.017 -0.017 -3.31", "Ta 0.085 3.214 3.215", "Ta 3.214 0.088 3.215", "Ta 3.218 3.216 0.084"], "the atom and its nearest at the top, from its first site": ["V 0.826 0.827 0.827", "Ta 0.051 0.053 3.333", "Ta 1.602 1.6 -1.68", "Ta 1.601 -1.682 1.601", "Ta -1.683 1.6 1.6", "Ta 0.052 3.335 0.052", "Ta 3.336 0.053 0.053", "Ta 3.192 0.096 3.192", "Ta 0.095 3.191 3.192", "Ta 1.557 -1.538 -1.539", "Ta -1.539 1.557 -1.54", "Ta -1.543 -1.542 1.561", "Ta 3.196 3.195 0.092", "Ta 3.254 3.253 3.251", "Ta -1.601 -1.6 -1.598", "Ta 1.66 5.034 1.659", "Ta -0.007 -3.382 -0.006", "Ta 5.036 1.661 1.66", "Ta 1.659 1.659 5.036", "Ta -3.383 -0.008 -0.007", "Ta -0.006 -0.006 -3.383"]}, "notes_on_the_results": {"doubts": ["The search found moments, which the wind's runs have, but the path was relaxed without them."]}, "run_times": ["r²SCAN relaxation of the perfect crystal (1 atoms): 8 s on 8 vCPUs (AMD EPYC).", "r²SCAN relaxations and nudged elastic band in the DFT code, in which at least one calculation stopped for want of memory (63 atoms): 7,175 s on 16 vCPUs (Intel Xeon).", "r²SCAN relaxations and nudged elastic band in the DFT code (63 atoms): 270 s on one H100.", "r²SCAN single points along a jump, with their models in local orbitals, in the DFT code (63 atoms): 6,077 s on 16 vCPUs (Intel Xeon 6975P-C).", "PBEsol stresses of the perfect crystal, for its volume, in the DFT code (1 atoms): 8 s on 8 vCPUs (AMD EPYC).", "PBEsol single points along a jump, with their models in local orbitals, in the DFT code (63 atoms): 5,622 s on 16 vCPUs (AMD EPYC 9755).", "RPBE stresses of the perfect crystal, for its volume, in the DFT code (1 atoms): 8 s on 8 vCPUs (AMD EPYC).", "RPBE single points along a jump, with their models in local orbitals, in the DFT code (63 atoms): 5,306 s on 16 vCPUs (Intel Xeon 6975P-C).", "r²SCAN residual resistivity in the DFT code (63 atoms): 1,646 s on 16 vCPUs (AMD EPYC 9755)."]}